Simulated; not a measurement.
{"subject": "Segregation of Ni in place of Al to the Σ5 (310)[001] symmetric tilt boundary of RhAl (CsCl type)", "series": ["Guests in place of Al at the Σ5 (310)[001] symmetric tilt boundary of RhAl (CsCl type), in which the guest changes", "Ni in place of Al at the grain boundaries of RhAl (CsCl type), in which the boundary changes"], "method": "Plane-wave PAW r²SCAN, at a cutoff of 480 eV, with no spin–orbit coupling, zero-point energy or entropy. The periodic cell has 156 sites and one guest for every 0.84 nm² of the boundary, 8.9 Å from its images. Its size is fixed, and its second boundary, whose atoms are held, is 12.7 Å away. The learned potential PET-MAD proposed forms at the boundary from 33 starts. r²SCAN relaxed 4 of those forms, mostly the likeliest to be lowest. The perfect crystal, in a cell of 128 sites, was searched likewise. Throughout, the perfect crystal included, the guest replaces one Al atom. It may prefer another sort of site, which isn't compared here. A guest beside a vacancy wasn't tried, and a large one may lie lower there. Relaxations ran to 0.015 eV/Å, looser than the program's default, on 5 k-points with a Gaussian smearing of 0.25 eV. Each energy is a single point on 27 k-points, at a smearing of 0.15 eV, with a search for lower electronic states, extrapolated to no smearing. In those the program solves a few k-points and interpolates to the rest, which isn't its default, and the search's trials take a coarser mesh. The other cells' meshes are about as dense. The other methods are such single points on r²SCAN's lowest structures, scaled to their own volume of RhAl: PBEsol (360 eV, lengths × 0.9977) and RPBE (360 eV, lengths × 1.0142). Neighbours are an element's atoms up to 1.25 times as far as its nearest. A Bader charge is left out where the program warned that the basins are ill-defined. A segregation energy is a form's energy less that of the guest's lowest form in the perfect crystal, so a negative one means that the boundary binds it. Whether the guest would dissolve or precipitate isn't tested.", "known_errors": "In our tests on 6 cases in conducting compounds, twice the area moved the lowest segregation energy by 0.03 eV on average (3% of the mean size, and at most 0.05 eV), and the change in the work of separation by 0.02 eV on average (2% of the mean size, and at most 0.03 eV). Harder searches on other potentials found a form over 0.05 eV lower, in the bulk or at the boundary, in 1 of 20 random cases, and on the faces in 1 of 20. The wider cells were of NiAl, RuAl and TiN, the searches were in those, ZrN and TaN, and neither had a silicide or an antisite.", "lab_check": "Too few measurements could be compared to pass or fail our segregation energies in conducting compounds. Against the only one, a loosely measured free energy in NiAl, r²SCAN bound the guest too strongly, by 438% of the measured size.", "clean_boundary": {"method": "r²SCAN", "crystal": "CsCl type", "sigma": 5, "disorientation_deg": 36.87, "energy_J_m2": 1.503, "excess_volume_A": 0.47, "work_of_separation_J_m2": 3.5, "roomiest_hole_radius_A": 2.24, "roomiest_hole_radius_in_the_bulk_A": 1.67, "repeat_in_coincidence_cells": 1, "found_by": "A search of 1,000 trials on interatomic potentials, ranked by the learned PET-MAD, varied the grains' slide, the boundary's number of atoms and its repeat, at the crystal's composition. r²SCAN relaxed the lowest candidates, and this is the lowest of those that ended soundly, or the simplest that ties with it."}, "in_the_perfect_crystal": [{"form": "in place of Al", "r²SCAN": {"site_without_the_guest": {"neighbours": "8 Rh at a mean 2.58 Å and 6 Al at a mean 2.98 Å", "Voronoi_volume_A3": 13.2}, "guest_to_neighbours_A": {"Rh": [2.6, 2.6, 2.6, 2.6, 2.6, 2.6, 2.6, 2.6], "Al": [2.93, 2.93, 2.93, 2.93, 2.93, 2.93]}, "guest_Voronoi_volume_A3": 13.3, "largest_move_of_the_host_A": 0.05, "guest_Bader_charge_e": 0.13, "guest_Hirshfeld_moment_muB": 0.74}, "PBEsol": {"guest_Hirshfeld_moment_muB": 0.0}, "RPBE": {"guest_Hirshfeld_moment_muB": 0.0}}], "at_the_boundary": [{"form": "in place of Al, 1.3 Å from the plane", "such_places_per_nm2": 7.13, "r²SCAN": {"site_without_the_guest": {"neighbours": "6 Rh at a mean 2.55 Å and 6 Al at a mean 2.90 Å", "Voronoi_volume_A3": 14.2}, "guest_to_neighbours_A": {"Al": [2.31, 2.89], "Rh": [2.58, 2.58, 2.61, 2.61, 2.69, 2.69]}, "guest_Voronoi_volume_A3": 14.1, "largest_move_of_the_host_A": 0.15, "guest_Hirshfeld_moment_muB": 0.53, "segregation_energy_eV": -0.35}, "PBEsol": {"guest_Hirshfeld_moment_muB": 0.0}, "RPBE": {"guest_Hirshfeld_moment_muB": 0.0}}, {"form": "in place of Al, on the plane (the roomiest site)", "such_places_per_nm2": 3.56, "r²SCAN": {"site_without_the_guest": {"neighbours": "8 Rh at a mean 2.71 Å and 6 Al at a mean 3.10 Å", "Voronoi_volume_A3": 15.7}, "guest_off_that_site_A": 0.41, "guest_to_neighbours_A": {"Rh": [2.66, 2.66, 2.67, 2.67, 2.95, 2.95, 2.95, 2.96], "Al": [2.67, 2.67, 2.92, 2.92]}, "guest_Voronoi_volume_A3": 15.7, "largest_move_of_the_host_A": 0.1, "guest_Hirshfeld_moment_muB": 0.61, "segregation_energy_eV": 0.22}}, {"form": "in place of Al, 1.9 Å from the plane", "such_places_per_nm2": 7.13, "r²SCAN": {"site_without_the_guest": {"neighbours": "8 Rh at a mean 2.64 Å and 5 Al at a mean 3.01 Å", "Voronoi_volume_A3": 14.4}, "guest_to_neighbours_A": {"Rh": [2.54, 2.54, 2.64, 2.64, 2.7, 2.71, 2.73, 2.73], "Al": [2.75, 2.92, 2.92, 3.05, 3.14]}, "guest_Voronoi_volume_A3": 14.4, "largest_move_of_the_host_A": 0.11, "guest_Hirshfeld_moment_muB": 0.87, "segregation_energy_eV": 0.34}}, {"form": "in place of Al, 3.1 Å from the plane (the tightest site)", "such_places_per_nm2": 7.13, "r²SCAN": {"site_without_the_guest": {"neighbours": "8 Rh at a mean 2.57 Å and 6 Al at a mean 3.02 Å", "Voronoi_volume_A3": 13.2}, "guest_to_neighbours_A": {"Rh": [2.49, 2.49, 2.59, 2.59, 2.6, 2.61, 2.62, 2.62], "Al": [2.87, 2.92, 2.95, 2.95, 3.01, 3.2]}, "guest_Voronoi_volume_A3": 13.1, "largest_move_of_the_host_A": 0.06, "guest_Bader_charge_e": 0.21, "guest_Hirshfeld_moment_muB": 0.94, "segregation_energy_eV": 0.45}}], "lowest_form": {"segregation_energy_eV": {"r²SCAN": -0.35, "PBEsol": -0.35, "RPBE": -0.32}, "agreement": "The methods agree on the sign. In r²SCAN, PBEsol and RPBE the boundary binds the guest. They span 0.03 eV, or 9% of the largest."}, "cohesion": {"method": "The cell is parted at a weak cut, though not the weakest, by 13 Å of vacuum, with a dipole correction, and relaxed. The change in the work of separation is the guest's energy on the faces less that in its lowest form at the boundary (Rice and Wang's measure), so a positive one strengthens it and a negative one embrittles it. This is ideal brittle parting, with no plasticity, and it matters only as far as the guest gathers there. r²SCAN relaxed 5 of the potential's forms on the faces.", "lab_check": "Too few measurements could be compared to pass or fail our changes to cohesion in conducting compounds. r²SCAN had the right sign for 0 of 2 guests that mechanical tests find to strengthen NiAl's boundaries, or for 2 of 2 with the guest left where the cut finds it. No other compound was checked.", "with_the_guest_in_its_lowest_form_on_or_just_under_either_face": {"form": "in place of Al, 2.4 Å beneath the outermost plane of a face that ends in Rh, though open to the vacuum", "r²SCAN": {"site_without_the_guest": {"neighbours": "6 Rh at a mean 2.59 Å and 5 Al at a mean 3.01 Å"}, "guest_to_neighbours_A": {"Rh": [2.56, 2.56, 2.61, 2.61, 2.73, 2.73], "Al": [2.85, 2.92, 2.93, 3.05, 3.1]}, "largest_move_of_the_host_A": 0.11, "guest_Bader_charge_e": 0.14, "guest_Hirshfeld_moment_muB": 0.98, "change_in_work_function_eV": 0.01, "segregation_energy_eV": 0.35}, "PBEsol": {"guest_Hirshfeld_moment_muB": 0.0}, "RPBE": {"guest_Hirshfeld_moment_muB": 0.2}, "change_in_work_of_separation_eV_per_guest": {"r²SCAN": 0.71, "PBEsol": 0.81, "RPBE": 0.65}, "at_this_coverage": {"r²SCAN": {"J_m2": 0.14, "percent_of_the_clean_work": 3.9}}, "agreement": "The methods agree on the sign. In r²SCAN, PBEsol and RPBE it raises the work of this parting, which may not be the easiest. They span 0.16 eV, or 20% of the largest."}, "with_the_guest_left_where_that_cut_finds_it": "the same form"}, "structure": {"about": "The lowest form at the boundary, relaxed in r²SCAN, in Å, from the guest outwards. The boundary is normal to z.", "cell": [[8.936, 0.0, 0.0], [0.0, 9.419, 0.0], [0.0, 0.0, 25.427]], "atoms": "Ni 0.00 0.00 0.00; Al 0.00 0.04 2.31; Rh -1.49 -1.89 -0.92; Rh 1.49 -1.89 -0.92; Rh -1.47 1.00 -1.91; Rh 1.48 1.00 -1.91; Rh -1.51 1.87 1.20; Rh 1.52 1.87 1.20; Al -2.89 0.06 -0.13; Al 2.89 0.06 -0.13; Al 0.00 2.80 -0.75; Al 0.00 -0.94 -2.75; Al 0.00 -2.72 1.13; Al -2.97 0.06 2.46; Al 2.98 0.06 2.46; Rh -1.49 -1.85 3.23; Rh 1.50 -1.85 3.23; Al -2.97 -0.95 -2.79; Al 2.98 -0.95 -2.79; Al -2.97 2.86 -0.79; Al 2.97 2.86 -0.79; Al 0.00 -3.77 -1.89; Al -2.96 -2.80 1.15; Al 0.00 2.88 3.11; Al 2.97 -2.80 1.15; Al 0.00 1.91 -3.78; Rh -1.47 1.00 4.20; Rh 1.48 1.00 4.20; Rh 1.48 -4.66 -0.12; Rh -1.48 -4.66 -0.12; Rh -4.47 -1.84 -0.89; Rh -1.49 -0.01 -4.69; Rh 1.49 -0.01 -4.69; Rh -4.47 0.99 -1.86; Rh -4.47 1.76 1.16; Rh -1.49 3.76 -2.86; Rh 1.49 3.76 -2.86; Rh -1.49 -2.82 -3.79; Rh 1.49 -2.82 -3.79; Al 2.98 -3.75 -1.88; Al -2.98 -3.75 -1.88; Al -2.97 1.90 -3.76; Al 2.97 1.90 -3.76; Al -2.97 2.88 3.11; Al 2.98 2.88 3.11; Al 0.00 -0.94 5.10; Rh -1.49 -4.62 2.44; Rh 1.49 -4.62 2.44; Al 0.00 -3.74 4.20; Rh -4.46 -1.84 3.22; Al 0.00 -1.89 -5.66; Al -2.97 -0.94 5.12; Al 2.98 -0.94 5.12; Rh -4.46 1.01 4.21; Al -2.97 -3.74 4.21; Al 2.98 -3.74 4.21; Al 0.00 1.91 6.10; Rh -4.47 -4.64 -0.12; Rh -4.47 0.00 -4.68; Rh -4.47 3.76 -2.85; Rh -4.47 -2.82 -3.78; Rh -1.49 2.81 -5.69; Rh 1.49 2.81 -5.69; Rh -1.48 3.77 5.18; Rh 1.49 3.77 5.18; Al 0.00 4.70 -4.71; Al 0.00 0.90 -6.59; Al -2.98 -1.89 -5.67; Al 2.98 -1.89 -5.67; Rh -4.46 -4.62 2.44; Rh -1.48 -2.82 6.11; Rh 1.49 -2.82 6.11; Al -2.97 1.91 6.09; Al 2.97 1.91 6.09; Rh -1.48 0.00 7.01; Rh 1.49 0.00 7.01; Al -2.98 4.69 -4.70; Al 2.98 4.69 -4.70; Al -2.98 0.90 -6.59; Al 2.98 0.90 -6.59; Rh -1.49 -0.95 -7.53; Rh 1.49 -0.95 -7.53; Rh -1.49 -3.79 -6.59; Rh 1.49 -3.79 -6.59; Rh -4.47 2.80 -5.68; Rh -4.46 3.77 5.18; Rh -4.46 -2.82 6.11; Al 0.00 -1.88 7.99; Rh -4.46 0.01 7.01; Al 0.00 3.75 -7.58; Al 0.00 4.70 7.03; Rh -1.49 2.81 8.01; Rh 1.49 2.81 8.01; Al -2.98 -1.88 7.99; Al 2.98 -1.88 7.99; Rh -4.47 -0.95 -7.52; Rh -1.49 1.80 -8.49; Rh 1.49 1.80 -8.49; Rh -4.47 -3.79 -6.59; Al 0.00 -2.86 -8.49; Al -2.98 3.75 -7.57; Al -2.98 4.70 7.03; Al 2.98 3.75 -7.57; Al 0.00 0.90 8.92; Al 2.98 4.70 7.03; Al -2.98 -2.86 -8.49; Al 2.98 -2.86 -8.49; Al -2.98 0.90 8.92; Al 2.98 0.90 8.92; Rh -4.47 2.81 8.01; Al 0.00 -0.07 -9.61; Rh -4.47 1.80 -8.49; Rh -1.49 -3.79 8.92; Rh 1.49 -3.79 8.92; Rh -1.49 -0.95 9.85; Rh 1.49 -0.95 9.85; Al -2.98 -0.07 -9.61; Al 2.98 -0.07 -9.61; Rh -1.49 -1.98 -10.26; Rh 1.49 -1.98 -10.26; Al 0.00 3.76 9.90; Al 0.00 2.77 -10.25; Rh -1.49 4.66 -9.47; Rh 1.49 4.66 -9.47; Rh -4.47 -3.78 8.91; Rh -4.47 -0.95 9.85; Al -2.98 3.76 9.90; Al 2.98 3.76 9.90; Al -2.98 2.77 -10.25; Al 2.98 2.77 -10.25; Rh -1.49 1.80 10.82; Rh 1.49 1.80 10.82; Al 0.00 -2.85 10.82; Rh -4.47 -1.98 -10.26; Rh -4.47 4.66 -9.47; Al -2.98 -2.85 10.82; Al 2.98 -2.85 10.82; Rh -1.49 1.05 -11.55; Rh 1.49 1.05 -11.55; Rh -4.47 1.80 10.81; Al 0.00 -0.07 11.94; Al 0.00 -3.80 -11.55; Al -2.98 -0.07 11.94; Al 2.98 -0.07 11.94; Rh -4.47 1.05 -11.55; Al -2.98 -3.80 -11.55; Al 2.98 -3.80 -11.55; Rh -1.49 4.66 11.80; Rh 1.49 4.66 11.80; Rh -1.49 -1.98 12.58; Rh 1.49 -1.98 12.58; Al 0.00 2.77 12.57; Al -2.98 2.77 12.57; Al 2.98 2.77 12.57; Rh -4.47 4.66 11.80; Rh -4.47 -1.98 12.58"}, "run_times": ["relaxations with the learned potential PET-MAD, which propose the guest's sites, 3 runs (128 to 156 atoms): 44 to 127 s each on 16 vCPUs (AMD EPYC, Intel Xeon).", "r²SCAN relaxation, 4 runs (128 to 156 atoms): 91 to 1,328 s each on 8 vCPUs (AMD EPYC, Intel Xeon).", "r²SCAN single point, with a search for lower electronic states, in the DFT code, 3 runs (128 to 156 atoms): 231 to 856 s each on 16 vCPUs (AMD EPYC, Intel Xeon).", "PBEsol stresses of the perfect crystal, for its lattice, in the DFT code (2 atoms): 10 s on 16 vCPUs (AMD EPYC).", "PBEsol single point, with a search for lower electronic states, in the DFT code, 3 runs (128 to 156 atoms): 61 to 746 s each on 16 vCPUs (AMD EPYC, AMD EPYC 9755, Intel Xeon).", "RPBE stresses of the perfect crystal, for its lattice, in the DFT code (2 atoms): 8 s on 16 vCPUs (AMD EPYC).", "RPBE single point, with a search for lower electronic states, in the DFT code, 3 runs (128 to 156 atoms): 130 to 508 s each on 16 vCPUs (AMD EPYC 9755, Intel Xeon).", "r²SCAN relaxation, 10 runs (156 atoms): 427 to 1,055 s each on 16 vCPUs (AMD EPYC, AMD EPYC 9755, Intel Xeon).", "r²SCAN single point, with a search for lower electronic states, in the DFT code, 4 runs (156 atoms): 371 to 814 s each on 32 vCPUs (AMD EPYC, Intel Xeon).", "PBEsol single point, with a search for lower electronic states, in the DFT code, 3 runs (156 atoms): 31 to 46 s each on one H100.", "RPBE single point, with a search for lower electronic states, in the DFT code, 3 runs (156 atoms): 20 to 50 s each on one H100.", "r²SCAN relaxation (156 atoms): 18 s on one H100.", "r²SCAN single point, with a search for lower electronic states, in the DFT code, 3 runs (156 atoms): 66 to 87 s each on one H100."]}